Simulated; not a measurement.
{"formula": "Ag3VO4", "space_group": "C2/c", "property": "relaxed structure and ground state", "method": {"name": "PBEsol", "program": "VASP 6.6.1", "in_general": "The crystal is relaxed with density functional theory in VASP, a plane-wave PAW code, using PBEsol, a GGA functional, with spin. DFT starts from a learned potential's guess (PET-MAD or PET-OMat) where that lies near the starting structure, and from the starting structure too where the guess goes far. A few collinear magnetic orders are tried wherever a moment survives, and the relaxation keeps the starting symmetry unless such an order lowers it. All this is at 0 K, for perfectly ordered crystals, without zero-point energy, spin–orbit coupling, a Hubbard U or long-range dispersion forces. VASP gives the energies, forces and stresses, and our own optimiser moves the atoms and the cell, with the stress corrected for the finite cutoff."}, "structure": {"cell": {"a": 9.89, "b": 5.002, "c": 10.03, "beta": 115.38}, "sites": [["Ag", "4a", 0, 0, 0], ["Ag", "8f", 0.2403, 0.4517, 0.0947], ["V", "4e", 0, 0.5522, 0.25], ["O", "8f", 0.097, 0.3461, 0.3971], ["O", "8f", 0.1211, 0.2494, 0.7063]], "relaxed_in": "PBEsol", "starting_structure": "a measured one from the Crystallography Open Database", "before_relaxation": {"space_group": "C2/c", "cell": {"a": 10.177, "b": 4.979, "c": 10.215, "beta": 115.69}, "sites": [["Ag", "4a", 0, 0, 0], ["Ag", "8f", 0.2398, 0.4592, 0.0977], ["V", "4e", 0, 0.5362, 0.25], ["O", "8f", 0.0936, 0.3343, 0.3973], ["O", "8f", 0.1185, 0.2639, 0.7107]]}}, "values": {"volume_Å3_per_atom": 14.01, "density_g_per_cm3": 6.5, "formation_energy_eV_per_atom": -1.112, "band_gap_eV": 0.8, "least_direct_gap_eV": 1.1, "magnetic_order": "none"}, "measured": ["Measured at 100 K: a = 10.177 Å, b = 4.979 Å, c = 10.215 Å and β = 115.69° (Cloet et al., Chemistry of Materials, 2012; COD 4001677). The relaxed volume is 3.9% smaller. In the measured cell, the relaxed fractional coordinates put every atom within 0.10 Å of its measured place."], "notes_on_the_results": {"notes": ["Relaxed Ag₃VO₄: space group C2/c, 16 atoms in the primitive cell, 14.01 Å³ per atom, 6.50 g/cm³", "Neighbours: Ag1 has 4 O (2 at 2.27 and 2 at 2.41 Å) and 4 Ag (2 at 3.11 and 2 at 3.12 Å) [AgO₄ square, angles 81 to 99°]. Ag2 has 4 O (2 at 2.13, 1 at 2.45 and 1 at 2.52 Å, the nearest two 179° apart), 3 Ag (1 at 2.83, 1 at 3.11 and 1 at 3.12 Å) and 1 V at 3.10 Å. V has 4 O (2 at 1.72 and 2 at 1.75 Å) [VO₄ tetrahedron]. O1 has 1 V at 1.72 Å and 3 Ag (1 at 2.13, 1 at 2.41 and 1 at 2.52 Å). O2 has 1 V at 1.75 Å and 3 Ag (1 at 2.13, 1 at 2.27 and 1 at 2.45 Å).", "Formation energy: −1.112 eV per atom, from fcc Ag (space group Fm-3m), bcc V (space group Im-3m) and O₂ molecules.", "Magnetism: no moments. No lower state came from starting with parallel or opposed spins.", "Band gap (PBEsol): 0.80 eV, indirect, from a point near k = (0, 0.57, 0) to a point near k = (0, 0.16, 0). The least direct gap is 1.10 eV, at a point near k = (0, 0.37, 0). Here k is in the reciprocal axes of the conventional cell."]}, "run_times": {"this_calculation": ["VASP, PBEsol single point, 6 runs (16 atoms): from 41 s (50 k-points, light settings) to 95 s (50 k-points, spin-polarised, light settings) on 32 vCPUs, summing to 7.1 min.", "The learned potential PET-OMat, finite-difference Hessian to precondition DFT's relaxation (16 atoms): 8 s on 4 vCPUs (AMD EPYC).", "VASP, PBEsol relaxation (16 atoms, 60 k-points, 7 steps): 4.6 min on 32 vCPUs (AMD EPYC).", "VASP, PBEsol single point with band energies (16 atoms, 108 k-points, bands at 217 k-points): 11 min on 32 vCPUs (AMD EPYC).", "Together these used 12 vCPU-hours."]}}